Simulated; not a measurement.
{"material": "amorphous B₄₅N₂₉H₂₆ at 2.031 g/cm³", "nominal_atomic_percent": {"B": 45.0, "H": 26.0, "N": 29.0}, "how_its_cells_were_made": "Learned potentials (NEPs) cooled 6 melts of about 121 atoms (starting temperature 3100 to 3800 K) at 6.9 to 32 K/ps, at the stated density. Of several coolings of each, the amorphous one of lowest energy was annealed by the learned potential PET-MAD. The amorphous ones were 4 from NEP89. VASP, in r²SCAN+rVV10 without spin, then relaxed each glass's atoms at 0 K. Springs hindered gas molecules from forming while it was hot, and where there is Si they also hinder any O from bonding to C or H. The density is an input. So fast a quench leaves far more dangling bonds than a real film has, and the composition may really crystallise or unmix.", "cells": 4, "density": {"method": "It's an input.", "g_per_cm3": 2.03}, "pressure": {"method": "The static pressure at that density, in r²SCAN+rVV10 by our DFT code.", "known_error": "It was within 1.5 GPa of VASP's in 19 films. It depends on the quench, and isn't a prediction of a deposited film's stress.", "gpa": 3.0}, "thermal_conductivity": {"method": "Calculated by the harmonic theory of Allen and Feldman, in r²SCAN+rVV10 without spin, by our plane-wave PAW DFT code. That relaxed each cell's atoms again at its volume, to 0.003 eV/Å, and found its force constants by perturbation theory, at 500 eV and the k-point (¼, ¼, ¼). They were interpolated to 4×4×4 wavevectors, with the long-ranged forces of the Born charges. A mode's diffusivity sums its couplings to the others by the heat flux, and we gave that sum's delta function a Gaussian's standard deviation of 2.2 to 2.3 meV, which is four spacings of the lower half of the modes. The modes have Bose–Einstein statistics, and the structure is frozen at every temperature. Anharmonicity, the long free paths of sound waves, any electrons' heat and a film's interfaces are left out.", "known_error": "It failed its check, and can read far too low. For 17 films of silicon nitride, silicon and carbon at room temperature, it gave a median 0.7 of the measured value, and 0.4 to 1.0 for eight in ten. It told them apart no better than one constant does. Hydrogenated silicon came out at a third of the measured value, and a bulk diamond-like carbon at under a tenth. Three carbon films read 0.8 to 1.5 at room temperature, and 0.4 to 0.9 at 100 K.", "numerical_tests": "In tests on ten networks' cells, more k-points moved the value at 300 K by 1% or less, and the Born charges' forces by up to 3%. Twice the atoms raised silicon's by 11%. VASP's force constants, with our own sum, agreed within about 1% in one cell.", "cautions": ["Some of these results are doubtful; see the notes after them."], "at_300_k_w_per_m_k": 1.1, "its_standard_error_over_the_cells": 0.02, "by_cell_at_300_k_w_per_m_k": {"1": 1.09, "2": 1.09, "3": 1.07, "4": 1.17}, "thermal_diffusivity_at_300_k_mm2_per_s": 0.526, "by_temperature_w_per_m_k": {"100 K": 0.36, "150 K": 0.585, "200 K": 0.787, "250 K": 0.96, "300 K": 1.1, "400 K": 1.32, "500 K": 1.46, "600 K": 1.56}, "notes_on_the_results": {"cautions": ["In every cell, halving or doubling the Gaussian changes the value at 100 K by 14 to 16%."]}}, "minimum_thermal_conductivity": {"method": "Cahill and Pohl's formula, for comparison, with the speeds of sound from Voigt's averages of VASP's r²SCAN+rVV10 elastic constants. For those a learned potential proposed how the ions follow a strain.", "known_error": "For 17 films, the value at 300 K was a median 0.75 of the measured one, and 0.55 to 1.5 for eight in ten. It told them apart no better than one constant does.", "longitudinal_and_transverse_speeds_km_per_s": [9.92, 5.61], "at_300_k_w_per_m_k": 1.8, "at_high_temperature_w_per_m_k": 3.1}, "thermodynamics": {"method": "Our harmonic sums over the same r²SCAN+rVV10 modes of our DFT code, at constant volume.", "known_error": "They weren't checked against measurements. They leave out anharmonicity, expansion, the glass transition and the configurational entropy.", "heat_capacity_j_per_g_k": {"100 K": 0.204, "150 K": 0.4, "200 K": 0.614, "250 K": 0.83, "300 K": 1.03, "400 K": 1.38, "500 K": 1.64, "600 K": 1.84}, "vibrational_entropy_at_300_k_j_per_k_and_mole_of_atoms": 6.34, "zero_point_energy_mev_per_atom": 179.0}, "vibrations": {"method": "Our sums over the same harmonic r²SCAN+rVV10 modes and Allen–Feldman diffusivities of our DFT code, with the cells pooled. A participation ratio is 1 where all atoms share a mode's energy equally.", "known_error": "They weren't checked against measurements. In four cells of various glasses, VASP's wavenumbers agreed within about 5 cm⁻¹ (root mean square). So small a cell describes the lowest band poorly, and overstates a localised mode's participation ratio.", "columns": ["per cent of the modes", "their mean diffusivity in mm²/s", "per cent of the conductivity at 300 K", "their mean participation ratio at Γ", "per cent of the infrared intensity at Γ, by the Born charges of every cell"], "by_wavenumber_per_cm": {"0 to 200": [5.0, 1.083, 26.0, 0.31, 1.1], "200 to 400": [11.9, 0.633, 31.8, 0.36, 1.5], "400 to 600": [15.0, 0.477, 22.7, 0.39, 3.3], "600 to 800": [16.5, 0.35, 12.5, 0.35, 6.8], "800 to 1000": [14.5, 0.227, 4.3, 0.27, 8.9], "1000 to 1200": [13.5, 0.169, 1.7, 0.23, 20.8], "1200 to 1400": [10.6, 0.19, 0.8, 0.19, 30.5], "1400 to 1600": [3.9, 0.158, 0.1, 0.1, 13.4], "1600 to 1800": [0.4, 0.001, 0.0, 0.01, 0.3], "1800 to 2000": [0.3, 0.002, 0.0, 0.01, 0.5], "2000 to 2200": [0.5, 0.003, 0.0, 0.01, 1.0], "2200 to 2400": [0.3, 0.008, 0.0, 0.01, 1.5], "2400 to 2600": [1.5, 0.004, 0.0, 0.01, 2.1], "2600 to 2800": [2.3, 0.003, 0.0, 0.01, 2.4], "2800 to 3000": [0.4, 0.0, 0.0, 0.01, 0.2], "3000 to 3200": [0.1, 0.004, 0.0, 0.01, 1.0], "3200 to 3400": [1.0, 0.001, 0.0, 0.01, 2.0], "3400 to 3600": [2.1, 0.001, 0.0, 0.01, 2.8], "3600 to 3800": [0.1, 0.0, 0.0, 0.01, 0.0]}}, "dielectric_response": {"method": "Perturbation theory in r²SCAN+rVV10 by our DFT code, on a shifted 2×2×2 mesh, with the ions' part from the harmonic modes at Γ. One soft mode can dominate that part in a cell, so these are medians over every cell.", "known_error": "These weren't checked against measurements, and defect levels in a quenched cell's gap can inflate them. In 16 cells the electronic constant was a median 7% above that of a method in VASP, and the static one 11%.", "electronic_dielectric_constant": 4.53, "static_dielectric_constant": 6.55, "mean_born_charges_e": {"B": 1.31, "H": -0.05, "N": -2.01}}, "notes_on_the_results": {"remarks": ["2 of the 6 melts ended with crystallites or stacked layers, and are left out."]}, "run_times": ["r²SCAN+rVV10 relaxation, perturbation theory with a field and Allen–Feldman sums in our DFT code, 4 runs (120 to 122 atoms): 457 to 549 s each on 16 vCPUs (AMD EPYC)."]}